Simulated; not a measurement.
{"formula": "PbTe", "space_group": "Fm-3m", "property": "a first look at the mean thermal expansion and, from orthorhombic up, each axis's", "method": {"name": "quasi-harmonic phonons in a learned potential, starting from the crystal as relaxed in r²SCAN+rVV10", "program": "the learned potential PET-OMat", "settings": {"potential": "PET-OMat"}, "run_in": "PET-OMat", "in_general": "The potential, not DFT, relaxes the crystal, whose phonons are calculated with it pulled and pushed. Grüneisen's relation gives the expansion, at the volume of 0 K. A potential's phonons can change erratically with strain. Which axis expands most is often wrong. The potential gives the forces and stresses. Our own scripts relax the crystal and take its compliance and force constants by finite differences, phonopy interpolates those, and the scripts sum over the modes."}, "values": {"mean_linear_thermal_expansion_at_300_K_by_a_learned_potential_in_10⁻⁶/K": null, "mean_linear_thermal_expansion_from_300_to_1000_K_by_a_learned_potential_in_10⁻⁶/K": null, "mean_Grüneisen_parameter_at_300_K_by_a_learned_potential": null, "thermal_pressure_coefficient_at_300_K_by_a_learned_potential_in_MPa/K": null, "Reuss_bulk_modulus_at_300_K_by_a_learned_potential_in_GPa": null, "heat_capacity_at_constant_pressure_at_300_K_by_a_learned_potential_in_J/(K·mol_of_atoms)": null, "thermal_expansion_along_a_at_300_K_by_a_learned_potential_in_10⁻⁶/K": null, "thermal_expansion_along_b_at_300_K_by_a_learned_potential_in_10⁻⁶/K": null, "thermal_expansion_along_c_at_300_K_by_a_learned_potential_in_10⁻⁶/K": null}, "structure": {"cell": {"a": 6.492}, "sites": [["Pb", "4a", 0, 0, 0], ["Te", "4b", 0.5, 0.5, 0.5]], "relaxed_in": "r²SCAN+rVV10", "starting_structure": "a measured one from the Crystallography Open Database"}, "notes_on_the_results": {"notes": ["Thermal expansion, quasi-harmonic to first order, in the learned potential PET-OMat, which learned PBE. The potential itself relaxed the crystal, to 35.48 Å³ per atom, and every value here is for that structure, which DFT didn't relax. The expansion isn't settled, since some modes change so steeply with strain that the approximation fails by 300 K, as it does near a soft mode or in a very anharmonic crystal. Taken at face value it gives a mean linear coefficient of 31.4 × 10⁻⁶/K. The numbers that follow may be far off, and aren't counted as results. The phonons are on a dense mesh, with the crystal pulled and pushed a little. It leaves out electrons, spins, defects, melting and other changes of phase, and any anharmonicity beyond the modes' shift with strain.", "At 300 K the mean linear coefficient is 31.4 × 10⁻⁶/K. The mean coefficient is 29.8 at 100 K, 31.1 at 200 K, 31.5 at 400 K and 31.5 at 500 K. By 700 K its mean length has changed by over 1.7%, beyond which this first-order theory isn't trusted. At face value, and if the crystal stays solid, it gives an average of 31.6 from 300 to 1000 K, which isn't counted as a result. The modes and the stiffness are kept as at 0 K, so a real crystal's coefficient usually rises further when hot.", "At 300 K the coefficient is the mean Grüneisen parameter, 3.01, times the heat capacity, 1.15 J/(K cm³), over three times the bulk modulus, 36.9 GPa by Reuss's bound, all at the volume that zero-point motion gives at 0 K. The first two multiply to the thermal pressure coefficient, by which the pressure rises at fixed volume: 3.48 MPa/K.", "The lowest third of the modes, at 34 cm⁻¹ on average and with 80% of their kinetic energy on Pb, have a Grüneisen parameter of 3.09, and add 10.8 × 10⁻⁶/K to the mean coefficient. For the middle third (58 cm⁻¹, 53% on Te) those are 3.74 and 13.0, and for the highest (88 cm⁻¹, 77% on Te) 2.21 and 7.6.", "Zero-point motion changes the static crystal's volume by +0.38%, and warming to 300 K by a further +2.51%. That takes the bulk modulus from the static crystal's 37.3 GPa to 34.1. The heat capacity at 300 K is 24.7 J/(K·mol of atoms) at constant volume, and 26.9 at constant pressure."]}, "run_times": {"this_calculation": ["The learned potential PET-OMat, relaxation (2 atoms): 9 s on 4 vCPUs (AMD EPYC).", "The learned potential PET-OMat, relaxation, and quasi-harmonic phonons in supercells (2-atom unit cell): 24 s on 4 vCPUs (Intel Xeon).", "Together these used 2.2 vCPU-minutes."]}}